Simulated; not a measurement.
{"step": "Al(Me-amd)(C2H5)* → Al(C2H5)* + Me-amd*", "abbreviations": {"Me-amd": "N,N'-dimethylacetamidinate, C4H9N2"}, "face": "Al₃Sc(111)", "about": "Part of a network of reactions for the thermal atomic layer deposition of Al3Sc on itself. The slab was cut from the crystal at rev-vdW-DF2's lattice (a = 4.094 Å), and is 7.3 Å thick, with its lowest 50% of atoms held and Al and Sc outermost. In rev-vdW-DF2 it had the lowest surface energy of 9 endings of 5 low-index faces that aren't polar, each in its smallest cell, at chemical potentials midway between those of the film's equilibria with its two neighbouring solids. In rev-vdW-DF2's tests of this slab with Cl, CO and an adatom, a finer k-mesh than the energies' moved an energy of adsorption by up to 0.03 eV (2.3%), a wider cell (where the site was the same) by 0.04 eV (2.8%), and more held layers by 0.11 eV (7.6%), where the percentages are of those energies' mean size.", "method": "Plane-wave PAW DFT in our DFT code. rev-vdW-DF2 made the structures and vibrations, from starts that learned potentials proposed, and r²SCAN+rVV10, optB88-vdW and RPBE are single points on those structures. optB88-vdW is close kin to rev-vdW-DF2, so their agreement shows little, and RPBE has no dispersion, so it binds large fragments too weakly. A star marks what is adsorbed. Each fragment is alone in its cell on a clean face, where a film that grows is crowded and rough. Energies are electronic, with no zero-point energy unless they say so. The slab is Al48Sc16, with its lowest 32 atoms held, in a cell of 1.16 nm² by 27.5 Å, with a dipole correction. Its k-mesh is 2×2 shifted for structures and 3×3 shifted for energies, which are extrapolated from a Gaussian smearing of 0.2 eV. Each energy had a search for lower electronic states. rev-vdW-DF2's also tested for a magnet, and the other methods have spin only where it found one. Wavenumbers are with the slab held still, so by the reduced mass the stretch of a bond to one of its atoms is too low, by up to about half where that atom is much the lighter. Reactants and products are each at their lowest found, and apart, from runs that aren't among those timed here. Atoms count as bonded within 1.22 times the sum of their covalent radii plus 0.1 Å, and hollows of different stacking aren't told apart.", "search": "The learned potential PET-MAD began 32 scans, and refined the lowest, which it also tried at 24 other places. Another learned potential climbed from 32 copies of the lowest tops. DFT tried 3 of the lowest paths, and a lower one may exist. Moves between sites and conformers are taken to be faster than the step. One calculator jumped between all these structures, which is the likely cause of any warning on its trajectory's energy.", "known_errors": ["Against 15 barriers of small molecules on Ru, Rh, Ir and NiAl, derived from measurements (three are those of functionals that match molecular beams, one of them RPBE), the mean absolute error was 0.41 eV (46% of the mean size) in rev-vdW-DF2, 0.50 (55%) in r²SCAN+rVV10, 0.35 (39%) in optB88-vdW and 0.16 (18%) in RPBE. On average rev-vdW-DF2 put the 7 from the gas 0.56 eV (77%) too low, the 5 splittings on the surface 0.29 eV (31%) too low and the 3 recombinations 0.28 eV (22%) too high. In rev-vdW-DF2, 29 differences between them of over 0.2 eV (0.87 on average) were 58% off, and 86% had the right sign. So rev-vdW-DF2 missed our pass mark (0.2 eV and 25%, with differences under 50% off and 85% right in sign). RPBE met it. Trends between faces are barely tested. No measured case had a halogen, a precursor or a large ligand, or was on Mo or a silicide.", "In all 26 whole reactions that were checked against tabulated enthalpies (of metal halides, carbonyls and RuO₄), all four methods put the way from the gaseous precursor to the film too far uphill, by a mean 1.6 to 1.9 eV a molecule (47% to 57% of the mean size). Their spread doesn't show this error, and how it's shared among the steps is unknown.", "A random 162 steps were searched again on PET-MAD alone, about three times as hard and from another seed. In rev-vdW-DF2 its top was over 0.1 eV lower (about 14% of a typical barrier) in 24, and that much higher in 11. Only 10 of the lower ones were converged saddles that lead to the products, and those were at most 0.5 eV lower.", "As a test of the program alone, VASP made r²SCAN+rVV10 single points on the same structures for 1099 steps of smaller fragments without spin. Its barriers differed from our DFT code's by a mean 0.004 eV (0.6% of their mean size), and by at most 0.03."], "outcome": "The top is a saddle that was converged on DFT's forces, with a negative curvature along its mode. DFT relaxations from its two sides gave the structures before and after it. Those could stop at 0.05 eV/Å, so either may be a shelf and no true minimum. It's the highest point of a path of several stages, not all of which DFT followed. The reactants are still whole on both sides of this saddle, so it only changes how they're bound. A further search went on from there towards the products, and its top lies 0.03 eV lower in rev-vdW-DF2.", "top_above_the_reactants_eV": {"rev-vdW-DF2": 0.34, "r²SCAN+rVV10": 0.39, "optB88-vdW": 0.35, "RPBE": 0.45, "range": "0.11 eV, 29% of their mean size (0.05 eV without RPBE)"}, "reaction_energy_eV": {"rev-vdW-DF2": 0.02, "r²SCAN+rVV10": -0.06, "optB88-vdW": 0.03, "RPBE": 0.36, "range": "0.42 eV, 357% of their mean size (0.09 eV without RPBE)", "signs": "differ, but only by RPBE's"}, "rates": {"about": "By transition-state theory, at kT/h over the highest in free energy of the top and the two sides, with no tunnelling, diffusion or count of equivalent paths. Where two fragments meet, a constant is per site, and is to be multiplied by both coverages. The adsorbate's atoms vibrate harmonically on a rigid slab, with imaginary modes and those under 50 cm⁻¹ raised to that, which understates the entropy of what is loosely bound.", "°C": [200, 300, 400], "forward": {"rev-vdW-DF2_zero_point_change_to_the_top_eV": 0.0, "rev-vdW-DF2_prefactor_over_the_top_at_300_°C_per_s": "1.5e+12", "log10_rate_constant_per_s": {"rev-vdW-DF2": [8.5, 9.1, 9.6], "r²SCAN+rVV10": [8.0, 8.7, 9.2], "optB88-vdW": [8.4, 9.0, 9.5], "RPBE": [7.4, 8.2, 8.8], "range": [1.1, 0.9, 0.8], "range_without_RPBE": [0.5, 0.4, 0.4]}}, "backward": {"rev-vdW-DF2_zero_point_change_to_the_top_eV": 0.04, "rev-vdW-DF2_prefactor_over_the_top_at_300_°C_per_s": "1.7e+13", "log10_rate_constant_per_s": {"rev-vdW-DF2": [9.3, 10.0, 10.5], "r²SCAN+rVV10": [8.0, 8.9, 9.6], "optB88-vdW": [9.3, 10.0, 10.5], "RPBE": [11.9, 12.1, 12.3], "range": [3.9, 3.2, 2.7], "range_without_RPBE": [1.3, 1.1, 0.9]}}}, "in_rev-vdW-DF2": {"apart": {"Al(Me-amd)(C2H5)*": "Al to 2 Al and 1 Sc; N to 1 Sc", "Al(C2H5)*": "Al to 3 Al", "Me-amd*": "N to 1 Al and 1 Sc (×2); C to 1 Al and 1 Sc"}, "along_the_path": {"before": {"eV_against_the_top_on_the_structures_mesh": -0.34, "parting_Al1–N13_Å": 2.0, "bonded": "Al to 2 Al and 1 Sc; N to 1 Sc"}, "top": {"eV_against_the_top_on_the_structures_mesh": 0.0, "parting_Al1–N13_Å": 1.99, "bonded": "Al to 2 Al and 1 Sc; N to 1 Sc; N to 1 Al"}, "after": {"eV_against_the_top_on_the_structures_mesh": -0.18, "parting_Al1–N13_Å": 2.04, "bonded": "Al to 2 Al and 1 Sc; N to 1 Sc; N to 1 Al"}}, "at_the_top": {"bonds_to_the_slab_Å": {"Al1–Al(s)": [2.56, 3.12], "Al1–Sc(s)": [2.88], "N13–Sc(s)": [2.53], "N19–Al(s)": [2.13]}, "own_bonds_Å": {"Al1–C2": 1.99, "C2–C5": 1.54, "Al1–N13": 1.99, "C9–N13": 1.47, "Al1–C14": 2.55, "N13–C14": 1.35, "C14–C15": 1.5, "Al1–N19": 2.44, "C14–N19": 1.34, "N19–C20": 1.47}, "bader_charge_e": -0.61, "bader_charges_e": {"Al1": 1.12, "C2": -0.64, "C5": 0.03, "C9": 0.31, "N13": -1.38, "C14": 0.94, "C15": 0.01, "N19": -1.36, "C20": 0.3}, "work_function_eV": {"clean": 4.43, "with_it": 3.28}, "d_band_centre_of_the_bonded_atoms_when_clean_eV": 1.95, "largest_move_of_a_slab_atom_Å": 0.25, "wavenumbers_cm-1": "119i 33 48 64 65 74 90 101 135 145 173 197 208 214 240 245 258 291 299 362 397 515 537 571 583 595 788 897 929 930 988 996 1018 1083 1092 1109 1126 1144 1161 1212 1338 1352 1362 1368 1392 1401 1404 1423 1431 1437 1440 1441 1448 1451 1468 2897 2898 2899 2916 2934 2942 2958 2962 2967 2982 2982 3008 3011 3051", "structure_Å": "Al1 0.00 0.00 2.07; C2 -0.10 -0.93 3.82; H3 0.44 -0.31 4.57; H4 -1.16 -0.90 4.13; C5 0.42 -2.37 3.85; H6 -0.11 -3.00 3.11; H7 1.49 -2.43 3.59; H8 0.28 -2.84 4.84; C9 1.67 2.40 3.06; H10 2.54 1.82 2.71; H11 1.58 2.29 4.15; H12 1.88 3.46 2.81; N13 0.48 1.91 2.37; C14 -0.73 2.33 2.81; C15 -0.86 3.41 3.84; H16 -0.11 4.19 3.66; H17 -1.86 3.86 3.80; H18 -0.70 3.00 4.85; N19 -1.79 1.64 2.33; C20 -3.03 1.67 3.11; H21 -3.68 0.88 2.72; H22 -2.84 1.48 4.17; H23 -3.57 2.63 3.00; Sc(s) 0.80 1.68 -0.13; Al(s) -0.72 -0.86 -0.24; Al(s) 2.24 -0.83 0.06; Al(s) -2.15 1.62 0.23"}}, "run_times": ["a search for a fragment's poses with the learned potential PET-MAD (87 atoms): 865 s on 16 vCPUs (AMD EPYC).", "a search for a step's saddles with the learned potential PET-MAD, 2 runs (87 atoms): 1,687 to 2,325 s each on 16 vCPUs (AMD EPYC).", "rev-vdW-DF2 search for a saddle and its ends in our DFT code, with the learned potential PET-MAD choosing the steps, 3 runs (87 atoms): 399 to 672 s each on 16 vCPUs (AMD EPYC).", "rev-vdW-DF2 relaxation of a slab in our DFT code (64 atoms): 17 s on 16 vCPUs (AMD EPYC).", "rev-vdW-DF2 single point on a slab in our DFT code, with a search for lower electronic states, 3 runs (64 to 87 atoms): 16 to 152 s each on 16 vCPUs (AMD EPYC).", "r²SCAN+rVV10 single point on a slab in our DFT code, with a search for lower electronic states, 2 runs (64 to 87 atoms): 87 to 97 s each on 16 vCPUs (AMD EPYC).", "optB88-vdW single point on a slab in our DFT code, with a search for lower electronic states, 2 runs (64 to 87 atoms): 23 to 34 s each on 16 vCPUs (AMD EPYC).", "RPBE single point on a slab in our DFT code, with a search for lower electronic states, 2 runs (64 to 87 atoms): 19 s each on 16 vCPUs (AMD EPYC).", "searches for saddles and their ends with a learned potential, and not DFT (87 atoms): 33 s on one shared H100.", "rev-vdW-DF2 force constants of an adsorbate by finite differences in our DFT code, 4 runs (87 atoms): 279 to 887 s each on 16 vCPUs (AMD EPYC, Intel Xeon)."]}